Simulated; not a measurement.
{"formula": "C14H17ClO3S", "space_group": "P2_1", "property": "Bader charges", "method": {"name": "r²SCAN+rVV10, with Bader's analysis of the density", "program": "our DFT code", "known_error": "In our tests on over 100 crystals, our DFT code's and VASP's mean charges of an element differed by 0.01 e in the median, and by about 0.3 e at most, in perchlorates, where our DFT code's match a calculation with all the electrons."}, "notes": ["Sites are numbered by element in the order of the structure's list, and are given only where an element's atoms differ by 0.05 e or more.", "A Bader charge is not an oxidation state: in a salt it's usually smaller, and in an alloy it also counts how the atoms share the space.", "Our own script averages the atoms' charges, and gives any maximum of the density on a bond between two like atoms of a non-metal or metalloid to those atoms.", "The remaining notes are on the crystal's structure and ground state.", "In a crystal of molecules, the gap in r²SCAN+rVV10 was typically 35 to 45% narrower than by G₀W₀ in our tests."], "structure": {"cell": {"a": 6.767, "b": 8.225, "c": 12.719, "beta": 98.34}, "sites": [["C", "2a", 0.0141, 0, 0.4111], ["C", "2a", 0.0292, 0.0223, 0.9209], ["C", "2a", 0.0247, 0.4247, 0.4962], ["C", "2a", 0.1406, 0.5675, 0.6591], ["C", "2a", 0.183, 0.9317, -0.0018], ["C", "2a", 0.2194, 0.4178, 0.4733], ["C", "2a", 0.2517, 0.0505, 0.0884], ["C", "2a", 0.3366, 0.5594, 0.6369], ["C", "2a", 0.3615, 0.8194, 0.2222], ["C", "2a", 0.375, 0.4856, 0.5429], ["C", "2a", 0.3885, 0.0931, 0.7219], ["C", "2a", 0.3941, 0.4483, 0.8704], ["C", "2a", 0.4122, 0.9817, 0.1738], ["C", "2a", 0.4897, 0.1963, 0.8117], ["H", "2a", 0.0958, 0.8717, 0.5585], ["H", "2a", 0.0989, 0.5529, 0.0402], ["H", "2a", 0.0953, 0.1298, 0.8904], ["H", "2a", 0.1104, 0.6279, 0.7307], ["H", "2a", 0.1102, 0.8262, 0.0287], ["H", "2a", 0.1651, 0.0094, 0.3927], ["H", "2a", 0.1225, 0.0861, 0.1255], ["H", "2a", 0.2072, 0.7833, 0.1961], ["H", "2a", 0.2505, 0.3588, 0.4013], ["H", "2a", 0.2853, 0.0068, 0.7495], ["H", "2a", 0.3091, 0.1698, 0.6593], ["H", "2a", 0.31, 0.1604, 0.0551], ["H", "2a", 0.3293, 0.7722, 0.924], ["H", "2a", 0.3817, 0.8263, 0.3087], ["H", "2a", 0.4448, 0.6208, 0.1216], ["H", "2a", 0.5033, 0.0241, 0.6892], ["H", "2a", 0.5264, 0.4816, 0.5244], ["O", "2a", 0.2927, 0.5458, 0.9105], ["O", "2a", 0.337, 0.295, 0.8535], ["O", "2a", 0.3512, 0.882, 0.9523], ["S", "2a", 0.4659, 0.1462, 0.2735], ["Cl", "2a", 0.0661, 0.402, 0.193]], "relaxed_in": "r²SCAN+rVV10", "starting_structure": "a measured one from the Crystallography Open Database"}, "values": {"mean_charges_e": {"C": 0.17, "H": 0.09, "O": -1.19, "S": 0.04, "Cl": -0.32}, "charges_of_unlike_sites_e": {"C1": -0.04, "C2": 0.07, "C3": -0.03, "C4": -0.03, "C5": 0.58, "C6": -0.03, "C7": 0.01, "C8": -0.17, "C9": 0.0, "C10": -0.04, "C11": -0.02, "C12": 1.68, "C13": -0.04, "C14": 0.41, "H1": 0.06, "H2": 0.1, "H3": 0.1, "H4": 0.08, "H5": 0.02, "H6": 0.05, "H7": 0.05, "H8": 0.04, "H9": 0.06, "H10": 0.05, "H11": 0.02, "H12": 0.05, "H13": 0.62, "H14": 0.04, "H15": 0.07, "H16": 0.03, "H17": 0.05, "O1": -1.26, "O2": -1.13, "O3": -1.18}, "mean_basin_volumes_Å3": {"C": 9.3, "H": 6.2, "O": 15.6, "S": 25.1, "Cl": 29.4}}, "ground_state": {"method": "r²SCAN+rVV10", "program": "our DFT code", "energy_above_hull_meV_per_atom": 167, "magnetic_order": "none"}, "notes_on_the_results": {"notes": ["The basins leave out 4% of the cell, where the density is under 0.001 electrons per bohr³."]}, "run_times": {"this_property": ["Our DFT code, r²SCAN+rVV10 single point with Bader charges (72 atoms, 75 k-points): 56 s on 16 vCPUs (AMD EPYC)."]}}